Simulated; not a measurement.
{"formula": "C19H12N2O2S", "space_group": "P-1", "property": "orbital make-up of the electronic states", "method": {"name": "r²SCAN+rVV10, with Löwdin's projections of the states", "program": "our DFT code", "known_error": "In our tests on 61 crystals, our DFT code and VASP agreed within 0.05 eV on a centre and 1 point on a share nine times in ten, but another choice of orbitals often changes a share by 10 to 60% of itself, and typically moves a centre by 0.1 eV, or by 0.3 for an early metal's d and 0.7 for a metal's p."}, "notes": ["Our DFT code projects the states on free atoms' orbitals, made orthogonal by Löwdin's method, and our own script averages over energy, so counts and shares are approximate.", "A shell's centre is the mean energy of the middle 80% of its filled states, over all its element's atoms, and its marks are the means around their 10% and 90% points. Its count includes its share of the bonds, so a formally empty shell has one too.", "Energies are from the valence-band top, and states are counted down to −12 eV. A shell may have gaps between its marks, so its centre is a mean and needn't be a level. Weight in a distant band can pull a mark far out, and the centre too.", "The shares of the highest filled and the lowest empty state are means over any states that are degenerate with them. Those within 0.3 eV can differ, since a flatter band nearby can outweigh that state.", "The rest of the states lies in shells that aren't named, such as most elements' outer s, or in no orbital, as between the atoms."], "caution": "Some of these results are doubtful; see the notes after them.", "structure": {"cell": {"a": 7.138, "b": 9.32, "c": 12.166, "alpha": 102.13, "beta": 97.29, "gamma": 111.78}, "sites": [["C", "2i", 0.002, 0.031, 0.2846], ["C", "2i", 0.0334, 0.9316, 0.3493], ["C", "2i", 0.0407, 0.2316, 0.7007], ["C", "2i", 0.1063, 0.0303, 0.8317], ["C", "2i", 0.1494, 0.295, 0.8158], ["C", "2i", 0.1822, 0.1969, 0.88], ["C", "2i", 0.2634, 0.7038, 0.0795], ["C", "2i", 0.2684, 0.5837, 0.1301], ["C", "2i", 0.2949, 0.6613, 0.5527], ["C", "2i", 0.3454, 0.8261, 0.5768], ["C", "2i", 0.3546, 0.5961, 0.637], ["C", "2i", 0.3573, 0.863, 0.1467], ["C", "2i", 0.3692, 0.6225, 0.245], ["C", "2i", 0.3677, 0.0135, 0.122], ["C", "2i", 0.4628, 0.9018, 0.2628], ["C", "2i", 0.4556, 0.9239, 0.6867], ["C", "2i", 0.4635, 0.6937, 0.7477], ["C", "2i", 0.4709, 0.7822, 0.3116], ["C", "2i", 0.4869, 0.143, 0.2286], ["H", "2i", 0.0147, 0.3091, 0.6512], ["H", "2i", 0.1173, 0.9873, 0.4383], ["H", "2i", 0.2095, 0.4234, 0.856], ["H", "2i", 0.1847, 0.6718, 0.99], ["H", "2i", 0.1912, 0.4583, 0.0801], ["H", "2i", 0.2107, 0.5818, 0.4672], ["H", "2i", 0.2687, 0.2467, 0.9686], ["H", "2i", 0.3019, 0.8762, 0.5101], ["H", "2i", 0.3172, 0.4685, 0.6144], ["H", "2i", 0.3662, 0.5271, 0.2832], ["H", "2i", 0.4478, 0.1897, 0.5998], ["H", "2i", 0.5115, 0.6447, 0.8139], ["O", "2i", 0.063, 0.2889, 0.2825], ["O", "2i", 0.1672, 0.2499, 0.4448], ["N", "2i", 0.0832, 0.2002, 0.3415], ["N", "2i", 0.2932, 0.0468, 0.0331], ["S", "2i", 0.1486, 0.9052, 0.9127]], "relaxed_in": "r²SCAN+rVV10", "starting_structure": "a measured one from the Crystallography Open Database"}, "values": {"filled_shells": {"C 2p": {"electrons_per_atom": 2.8, "centre_eV": -4.99, "lower_mark_eV": -9.6, "upper_mark_eV": -1.3}, "H 1s": {"electrons_per_atom": 0.7, "centre_eV": -6.04, "lower_mark_eV": -10.0, "upper_mark_eV": -3.4}, "O 2p": {"electrons_per_atom": 4.4, "centre_eV": -4.08, "lower_mark_eV": -8.8, "upper_mark_eV": -1.8}, "N 2p": {"electrons_per_atom": 2.7, "centre_eV": -5.57, "lower_mark_eV": -8.8, "upper_mark_eV": -1.0}, "S 3p": {"electrons_per_atom": 3.5, "centre_eV": -3.77, "lower_mark_eV": -8.1, "upper_mark_eV": -0.2}}, "shares_within_0.3_eV_of_the_valence_band_top_percent": {"C 2p": 58, "S 3p": 31, "N 2p": 7, "O 2p": 3, "the rest": 1}, "shares_within_0.3_eV_of_the_conduction_band_bottom_percent": {"C 2p": 37, "O 2p": 34, "N 2p": 24, "S 3p": 1, "the rest": 3}, "shares_of_the_highest_filled_state_percent": {"C 2p": 55, "S 3p": 34, "N 2p": 7, "O 2p": 3, "the rest": 1}, "shares_of_the_lowest_empty_state_percent": {"O 2p": 37, "C 2p": 35, "N 2p": 25, "the rest": 3}}, "ground_state": {"method": "r²SCAN+rVV10", "program": "our DFT code", "energy_above_hull_meV_per_atom": 321, "magnetic_order": "none"}, "notes_on_the_results": {"notes": ["What a shell has below the lowest energy that is counted, as in the 2s bands of N, O and F, is left out, so its count can be short. That limit may run through a band here, so the marks and centres of H 1s may depend on it.", "The remaining notes are on the crystal's structure and ground state.", "In our tests on crystals of molecules, so narrow a gap in r²SCAN+rVV10 was typically 25 to 40% narrower than HSE06's, which may itself be too narrow."]}, "run_times": {"this_property": ["Our DFT code, r²SCAN+rVV10 single point with density of states (72 atoms, 36 k-points, 315-point k-mesh for the density of states): 5.5 min on 16 vCPUs (Intel Xeon)."]}}